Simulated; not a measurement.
{"fragment": "Pt(cyclo[CCHCHCHCH])(CH3)3", "formula": "PtC8H13", "face": "Pt(111)", "about": "Part of a network of reactions for the thermal atomic layer deposition of Pt on itself. The slab was cut from the crystal at rev-vdW-DF2's lattice (a = 3.954 Å), and is 6.8 Å thick, with its lowest 50% of atoms held. In rev-vdW-DF2's tests of this slab with Cl, CO and an adatom, a finer k-mesh than the energies' moved an energy of adsorption by up to 0.02 eV (1.5%), a wider cell (where the site was the same) by 0.03 eV (1.7%), and more held layers by 0.04 eV (2.7%), where the percentages are of those energies' mean size.", "method": "Plane-wave PAW DFT. rev-vdW-DF2 made the structures and vibrations, from starts that learned potentials proposed, and r²SCAN+rVV10, optB88-vdW and RPBE are single points on those structures. optB88-vdW is close kin to rev-vdW-DF2, so their agreement shows little, and RPBE has no dispersion, so it binds large fragments too weakly. A star marks what is adsorbed. Each fragment is alone in its cell on a clean face, where a film that grows is crowded and rough. Energies are electronic, with no zero-point energy unless they say so. The slab is Pt76, with its lowest 38 atoms held, in a cell of 1.29 nm² by 25 Å, with a dipole correction. Its k-mesh is 2×2 shifted for structures and 3×3 shifted for energies, which are extrapolated from a Gaussian smearing of 0.2 eV. Each energy had a search for lower electronic states. rev-vdW-DF2's also tested for a magnet, and the other methods have spin only where it found one. Free molecules and solids were relaxed in rev-vdW-DF2 too, in cells and meshes of their own, and each method has one cutoff for them and the slab. Atoms count as bonded within 1.22 times the sum of their covalent radii plus 0.1 Å, and hollows of different stacking aren't told apart. Wavenumbers are with the slab held still, so by the reduced mass the stretch of a bond to one of its atoms is too low, by up to about half where that atom is much the lighter.", "search": "The learned potential PET-MAD relaxed 112 starts, which were made by docking it at random sites. It then tried 96 changes to the lowest. Another learned potential relaxed 144 more starts. DFT relaxed 6 of the proposed structures.", "known_errors": ["Against 9 binding energies of H, O and small molecules on Ru, Rh and Ir, derived from measurements, the mean absolute error was 0.33 eV (29% of the mean size) in rev-vdW-DF2, 0.49 (43%) in r²SCAN+rVV10, 0.33 (29%) in optB88-vdW and 0.29 (25%) in RPBE. In rev-vdW-DF2, all of them were too strong. RPBE's error is mostly that of NH₃ and two alkanes, which it binds too weakly or not at all. In rev-vdW-DF2, 7 differences between them of over 0.2 eV (0.61 on average) were 25% off, and 100% had the right sign. So rev-vdW-DF2 missed our pass mark (0.2 eV and 25%, with differences under 50% off and 85% right in sign). Trends between faces are barely tested. No measured case had a halogen, a precursor or a large ligand, or was on Mo or a compound.", "In all 26 whole reactions that were checked against tabulated enthalpies (of metal halides, carbonyls and RuO₄), all four methods put the way from the gaseous precursor to the film too far uphill, by a mean 1.6 to 1.9 eV a molecule (47% to 57% of the mean size). Their spread doesn't show this error, and how it's shared among the steps is unknown.", "A random 75 early fragments were searched again, about three times as hard and from another seed. In rev-vdW-DF2 that found a state over 0.1 eV lower (3% of a mean formation energy) in 6 of them, by at most 0.8 eV. The larger ones among them had had about 50 to 65 starts on PET-MAD, where later ones have 112."], "first_starts_that_became_something_else_on_PET-MAD": {"Pt(cyclo[CCHCHCHCH])(CH3)2* + CH3*": 24, "Pt(CH3)3* + cyclo[CCHCHCHCH]*": 5, "Pt(MeCp)(CH3)2*": 3, "Pt(cyclo[CCHCHCHCH])(CH3)* + 2 CH3*": 1, "others": 1}, "formation_energy_eV": {"reaction": "Pt(solid) + 8 CH4(g) → Pt(cyclo[CCHCHCHCH])(CH3)3* + 9.5 H2(g)", "rev-vdW-DF2": 6.9, "r²SCAN+rVV10": 7.28, "optB88-vdW": 6.94, "RPBE": 9.98, "range": "3.08 eV, 40% of their mean size (0.38 eV without RPBE)", "signs": "agree"}, "in_rev-vdW-DF2": {"bonded": "Pt to 3 Pt; C to 1 Pt (×5)", "bonds_to_the_slab_Å": {"Pt1–Pt(s)": [2.68, 2.81, 2.87], "C14–Pt(s)": [2.14], "C15–Pt(s)": [2.22], "C17–Pt(s)": [2.21], "C19–Pt(s)": [2.18], "C21–Pt(s)": [2.06]}, "own_bonds_Å": {"Pt1–C2": 2.08, "Pt1–C6": 2.11, "Pt1–C10": 2.09, "Pt1–C14": 2.2, "C14–C15": 1.47, "C15–C17": 1.43, "C17–C19": 1.48, "C14–C21": 1.5, "C19–C21": 1.51}, "bader_charge_e": 0.17, "bader_charges_e": {"Pt1": 0.41, "C2": -0.06, "C6": -0.13, "C10": -0.07, "C14": -0.15, "C15": -0.06, "C17": -0.05, "C19": -0.05, "C21": -0.06}, "work_function_eV": {"clean": 5.95, "with_it": 4.84}, "d_band_centre_of_the_bonded_atoms_when_clean_eV": -2.18, "largest_move_of_a_slab_atom_Å": 0.29, "wavenumbers_cm-1": "41 50 68 72 104 108 129 149 159 171 189 220 238 262 327 339 383 441 489 515 523 583 656 739 749 769 793 799 808 830 841 845 851 878 904 917 935 979 1032 1097 1171 1184 1194 1222 1228 1306 1324 1375 1389 1398 1406 1410 1428 2906 2922 2950 2993 3008 3018 3024 3033 3048 3054 3068 3080 3096", "poses_and_their_eV_above_it_on_the_structures_mesh": [["Pt to 3 Pt; C to 1 Pt (×5)", 0.0], ["Pt to 3 Pt; C to 1 Pt (×5)", 0.07], ["Pt to 3 Pt; C to 1 Pt (×5)", 0.16], ["Pt to 3 Pt; C to 1 Pt (×3)", 0.27], ["Pt to 2 Pt; C to 1 Pt (×5)", 0.27]], "structure_Å": "Pt1 0.00 0.00 2.32; C2 0.87 1.44 3.53; H3 0.09 1.93 4.13; H4 1.32 2.16 2.83; H5 1.63 0.99 4.18; C6 -1.87 0.58 3.10; H7 -2.15 1.56 2.68; H8 -2.61 -0.17 2.81; H9 -1.83 0.67 4.20; C10 0.01 -1.20 4.03; H11 -0.45 -0.68 4.88; H12 1.03 -1.49 4.29; H13 -0.59 -2.08 3.76; C14 1.96 -0.91 1.90; C15 3.33 -0.45 2.16; H16 3.58 0.57 2.47; C17 4.24 -1.56 2.23; H18 5.25 -1.50 2.64; C19 3.50 -2.83 2.08; H20 3.73 -3.65 2.77; C21 2.06 -2.41 1.92; H22 1.30 -2.98 2.47; Pt(s) -0.89 -1.54 0.07; Pt(s) -1.13 1.26 0.08; Pt(s) 1.45 0.08 0.07; Pt(s) 4.16 -0.85 0.14; Pt(s) 4.24 -3.68 0.21; Pt(s) 1.65 -2.73 -0.08"}, "doubts": ["Some of these results are doubtful; see the notes after them."], "notes_on_the_results": {"doubts": ["It has a ring that lies on the slab, and holds its Pt by only one carbon, so it's well on the way to splitting.", "It has a pose 0.35 eV lower in rev-vdW-DF2 that counts as broken, though its Pt–C distance is only 2.69 Å, so its energy depends on where a bond is taken to end.", "In DFT 1 of its 6 starts didn't stay whole, and the lowest of those became Pt(cyclo[CCHCHCHCH])(CH3)2* + CH3*, so this minimum may be a high and short-lived one, whose energy is no guide to how strongly the face binds it."]}, "run_times": ["a search for a fragment's poses with the learned potential PET-MAD (98 atoms): 946 s on 16 vCPUs (Intel Xeon).", "relaxations with a learned potential, and not DFT (98 atoms): 46 s on one shared H100.", "rev-vdW-DF2 relaxation of a slab, 7 runs (76 to 98 atoms): 85 to 690 s each on 16 vCPUs (AMD EPYC, Intel Xeon).", "rev-vdW-DF2 single point on a slab, with a search for lower electronic states, 3 runs (76 to 98 atoms): 26 to 497 s each on 16 vCPUs (AMD EPYC).", "r²SCAN+rVV10 single point on a slab, with a search for lower electronic states, 2 runs (76 to 98 atoms): 201 to 325 s each on 16 vCPUs (AMD EPYC, Intel Xeon).", "optB88-vdW single point on a slab, with a search for lower electronic states, 2 runs (76 to 98 atoms): 80 to 106 s each on 16 vCPUs (AMD EPYC).", "RPBE single point on a slab, with a search for lower electronic states, 2 runs (76 to 98 atoms): 88 to 124 s each on 16 vCPUs (Intel Xeon).", "rev-vdW-DF2 force constants of an adsorbate by finite differences in the DFT code, 4 runs (98 atoms): 799 to 1,175 s each on 16 vCPUs (AMD EPYC, Intel Xeon)."]}